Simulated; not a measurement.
{"formula": "SrLa2Ru", "space_group": "R3m", "property": "orbital make-up of the electronic states", "method": {"name": "r²SCAN, with Löwdin's projections of the states", "program": "our DFT code", "known_error": "In our tests on 61 crystals, our DFT code and VASP agreed within 0.05 eV on a centre and 1 point on a share nine times in ten, but another choice of orbitals often changes a share by 10 to 60% of itself, and typically moves a centre by 0.1 eV, or by 0.3 for an early metal's d and 0.7 for a metal's p."}, "notes": ["Our DFT code projects the states on free atoms' orbitals, made orthogonal by Löwdin's method, and our own script averages over energy, so counts and shares are approximate.", "A shell's centre is the mean energy of the middle 80% of its filled states, over all its element's atoms, and its marks are the means around their 10% and 90% points. Its count includes its share of the bonds, so a formally empty shell has one too.", "Energies are from the Fermi level, and states are counted down to −12 eV, or −17 for La 5d. A shell may have gaps between its marks, so its centre is a mean and needn't be a level. Weight in a distant band can pull a mark far out, and the centre too.", "Densities of states are of both spins, and are converged to about 5%, except beside narrow peaks and in dips. Those at the Fermi level are averaged over about 0.1 eV, so beside a steep edge they take in its tail.", "The rest of the states lies in shells that aren't named, such as most elements' outer s, or in no orbital, as between the atoms. Most metals' empty p shells aren't projected on, so their neighbours' counts and shares take in part of that weight.", "The empty d shell of Sr is projected on for the shares, and not for the counts.", "The d shells of Sr and La are wide enough to take in part of the neighbours' states, so their weight in the filled states and at the Fermi level can be too high.", "The f shell of La is empty in the free atom, so its count is mixed in from other states, and its weight in the filled states and at the Fermi level depends much on the projection.", "The remaining notes are on the crystal's structure and ground state.", "r²SCAN can give a metal moments that are too large, or that the real one lacks, and can choose the wrong order."], "values": {"filled_shells": {"La 5d": {"electrons_per_atom": 2.1, "centre_eV": -1.59, "lower_mark_eV": -2.7, "upper_mark_eV": -0.4}, "La 4f": {"electrons_per_atom": 0.2, "centre_eV": -1.57, "lower_mark_eV": -2.3, "upper_mark_eV": -0.7}, "Ru 4d": {"electrons_per_atom": 7.5, "centre_eV": -1.81, "lower_mark_eV": -2.6, "upper_mark_eV": -1.2}}, "states_at_the_fermi_level_per_eV_per_atom": 0.5, "mean_states_per_eV_per_atom_in_ranges_from_the_fermi_level": {"−1.5 to 0 eV": 1.09, "−0.3 to 0 eV": 0.46, "0 to 0.3 eV": 0.86, "0 to 1.5 eV": 1.25}, "shares_at_the_fermi_level_percent": {"La 5d": 45, "Sr 4d": 29, "Ru 4d": 6, "La 4f": 3, "the rest": 17}, "states_at_the_fermi_level_per_eV_per_atom_of_its_element": {"Sr 4d": 0.58, "La 5d": 0.45, "La 4f": 0.03, "Ru 4d": 0.12}}, "structure": {"cell": {"a": 4.206, "c": 29.874}, "sites": [["Sr", "3a", 0, 0, 0], ["La", "3a", 0, 0, 0.2178], ["La", "3a", 0, 0, 0.4527], ["Ru", "3a", 0, 0, 0.8357]], "relaxed_in": "r²SCAN", "starting_structure": "a calculated one from the Alexandria database"}, "ground_state": {"method": "r²SCAN", "program": "our DFT code", "energy_above_hull_meV_per_atom": 56, "magnetic_order": "ferromagnetic", "kind_of_order_is_decided_in_this_method": false}, "notes_on_the_results": {"notes": ["Within 1.5 eV of the Fermi level the density of states, per eV and atom and averaged over about 0.1 eV, is highest (2.48) at −1.40 eV. It stays above half of that from −2.28 to −1.02 eV, which reaches beyond those 1.5 eV. Within 1.5 eV of the Fermi level it is lowest (0.43) at −0.10 eV."]}, "run_times": {"this_property": ["Our DFT code, r²SCAN single point with density of states, 4 runs (4 atoms, 10×10×10 k-mesh, 18×18×18 k-mesh for the density of states, spin-polarised): 2.8 to 7.0 min each on 16 vCPUs, summing to 16 min.", "Of these, the runs added for the analysis of the shells (methods run: r²SCAN) used 94 vCPU-minutes.", "Of these, the runs added for the analysis of the Fermi level (methods run: r²SCAN) used 2.7 vCPU-hours.", "A calculation may also rest on runs that weren't added for it."]}}